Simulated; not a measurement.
{"formula": "SbSeI", "space_group": "Pnma", "property": "the optical frequencies, with the atoms that move in each", "method": {"name": "lattice dynamics at Γ, starting from the crystal as relaxed in rVV10", "program": "VASP 6.6.1", "run_in": "rVV10", "as_run": ["VASP calculated the vibrations at Γ from displacements in rVV10, for the relaxed crystal."], "in_general": "The harmonic frequencies at the zone centre of the primitive cell are calculated in the ground state's own method and magnetic order, for a metal or an insulator. They leave out the longitudinal shift, anharmonicity and the rest of the zone, so they can't show that a crystal is stable. Against 15 or more crystals' measurements, r²SCAN's and HSE06's highest frequency was typically 2 or 3% off, more if soft. Our DFT code gives the force constants, or VASP the forces on displaced atoms, from which our own scripts take them. The scripts impose the crystal's symmetry and the acoustic sum rule, and find the modes."}, "notes": ["VASP calculated the vibrations at Γ from displacements in rVV10, for the relaxed crystal."], "values": {"lowest_optical_vibration_at_Γ_in_cm⁻¹": 22, "highest_vibration_at_Γ_without_the_longitudinal_shift_in_cm⁻¹": 195}, "structure": {"cell": {"a": 8.854, "b": 4.212, "c": 10.683}, "sites": [["Sb", "4c", 0.1188, 0.25, 0.1287], ["Se", "4c", 0.3314, 0.25, 0.453], ["I", "4c", 0.0153, 0.25, 0.6718]], "relaxed_in": "rVV10", "starting_structure": "a measured one from the Crystallography Open Database"}, "notes_on_the_results": {"notes": ["Optical vibrations at Γ in cm⁻¹, each with the element that has the largest share of its kinetic energy: 22 (62% Sb), 31 (48% I), 41 (54% I), 41 (52% Sb), 43 (54% I), 43 (47% Sb), 47 (92% Sb), 51 (82% Sb), 52 (76% I), 57 (77% I), 59 (68% I), 60 (81% I), 65 (94% I), 67 (54% I), 68 (86% I), 88 (48% I), 90 (53% I), 97 (46% Sb), 97 (58% I), 108 (40% Sb), 116 (40% Se), 117 (76% Se), 118 (79% Se), 126 (96% Se), 128 (94% Se), 158 (65% Se), 164 (65% Se), 168 (59% Se), 171 (49% Sb), 191 (71% Se), 194 (58% Se), 194 (61% Se), 195 (71% Se). In a polar crystal these are the transverse frequencies.", "Each element's frequency in cm⁻¹, if one of its atoms moved in every primitive cell, all in step, with the other atoms held, as a root mean square over sites and directions: Sb 105, Se 139 and I 67. The root mean square of all the frequencies at Γ, with the three acoustic ones as zero, is 108 cm⁻¹."]}, "run_times": {"this_calculation": ["VASP, rVV10 forces in one displaced cell for Γ phonons, 24 runs (12 atoms): from 2.5 min (60 k-points) to 12 min (240 k-points) on 16 vCPUs, summing to 2.6 h."]}}